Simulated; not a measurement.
{"formula": "Ni9CuGa2", "space_group": "P4/mmm", "property": "optical response and colour of a metal", "method": {"name": "r²SCAN", "program": "dft", "known_error": "In our tests on 21 metals, its reflectance near 633 nm missed the measured one by 4 percentage points in the median, but by 19 to 28 in copper, TiN and AuAl₂, and in an earlier test by 38 in VN."}, "notes": ["The spectrum is that of independent particles, without local fields or spin–orbit coupling. The free electrons' damping isn't calculated, but taken as 0.1 eV. The transitions between bands are smeared by 0.1 eV, and their lifetimes, which would smooth peaks and dips, are left out.", "A reflectance is a flat surface's at normal incidence, and the colour is that of its mirror reflection in daylight. They and ε are means over polarisations. The film is free-standing and has that mean ε, and the sunlight is AM1.5G. The sphere is far smaller than the wavelength, and a value for a range is a mean over photon energy.", "These are the figures of the magnetic order that is given, and can change much with that order. The plasma energy and colour can be far off if the moments are false.", "The lowest plasmon is taken as the first energy at which ε₁ rises through zero with an ε₂ under 2, or under 5 if that zero is sharp. The strongest peak of energy loss can lie far higher. Over 8 eV ε₁ often grazes zero, so the plasmon can be many eV wide, and another zero could have counted. Its energy hasn't been tested against measurement.", "The remaining notes are on the crystal's structure and ground state.", "r²SCAN can give a metal moments that are too large, or that the real one lacks, and can choose the wrong order."], "structure": {"cell": {"a": 3.531, "c": 10.548}, "sites": [["Ni", "1a", 0, 0, 0], ["Ni", "2e", 0, 0.5, 0.5], ["Ni", "2g", 0, 0, 0.3324], ["Ni", "4i", 0, 0.5, 0.1641], ["Cu", "1c", 0.5, 0.5, 0], ["Ga", "2h", 0.5, 0.5, 0.3314]], "relaxed_in": "r²SCAN", "starting_structure": "a calculated one from the Alexandria database"}, "values": {"unscreened_plasma_energy_of_free_electrons_eV": 4.2, "least_unscreened_plasma_energy_over_polarisations_eV": 3.82, "polarisation_of_plasmon_and_onset": "across c", "lowest_plasmon_eV": 12.93, "interband_onset_eV": null, "reflectance_percent": {"450 nm": 62, "550 nm": 65, "633 nm": 65, "650 nm": 65}, "permittivity_at_633_nm": {"ε1": -9.9, "ε2": 20}, "interband_ε2": {"0.5 eV": 76, "0.75 eV": 85, "1 eV": 64, "1.25 eV": 38, "1.5 eV": 28, "2 eV": 20, "3 eV": 8.9, "5 eV": 7.5}, "plasmonic_quality_−ε1/ε2_at_633_nm": 0.48, "colour_CIELAB": {"L*": 84, "a*": -1, "b*": 2, "C*": 3}, "sunlight_absorbed_by_an_opaque_piece_percent": 31, "daylight_through_a_10_nm_film_percent": 22, "width_of_hyperbolic_range_eV": 0.0, "absorption_of_a_small_sphere_in_water_um2_per_um3": {"400 to 700 nm": 18, "700 to 1350 nm": 3.5}, "mean_interband_ε2_from_800_to_2500_nm": 59}, "ground_state": {"method": "r²SCAN", "program": "dft", "energy_above_hull_meV_per_atom": 27, "magnetic_order": "ferromagnetic"}, "notes_on_the_results": {"notes": ["The free electrons' plasma energy is 4.20 eV (4.4 across c and 3.8 along c). The plasmon is given for light polarised across c, where the crystal conducts best. That polarisation's ε₁ first rises through zero at 4.49 eV, but with an ε₂ of 6.9 that is too damped to count as a plasmon. The lowest zero that is sharp, or has little loss, is the plasmon at 12.93 eV.", "For light polarised across c, the ε₂ of the transitions between bands is already over 1 at 0.3 eV, the lowest energy that is looked at, so no onset is given. A clear window, in which it stays under 1 just above the plasmon, is looked for only where the plasmon lies under 5 eV.", "The absorption of a small sphere of it in water has no strong, clear peak between 0.5 and 5 eV, but rises to 57 μm² per μm³ by 5 eV. The sphere's plasmon needs ε₁ near −3.5 and a small ε₂.", "From 4.99 eV to 5.14 eV, ε₁ is negative for one polarisation and positive for another. But to count as hyperbolic it has to be larger in size than ε₂ in both, and no such range is 0.05 eV wide. Within that stretch it comes nearest at 5.08 eV, where ε is 0.18 + 7.6i across c and −0.15 + 7.5i along c."]}, "run_times": {"this_property": ["r²SCAN single point with independent-particle optics (12 atoms, 726 k-points, 363-point k-mesh for the optics, 197 bands, k·p interpolation between the k-points, spin-polarised): 1.8 min on 16 vCPUs (AMD EPYC)."]}}